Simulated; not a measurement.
{"formula": "K4ZnBi2", "space_group": "C222_1", "property": "refractive index and optical absorption", "method": {"name": "r²SCAN with spin–orbit coupling, by independent particles, with the shift that would give HSE06's gap without the coupling, and without excitons, local fields or phonons", "program": "dft", "known_error": "In our tests it missed 15 measured gaps of compounds of Tl, Pb or Bi by 0.4 eV on average, mostly too low, and eight refractive indices were 4% too high."}, "notes": ["Each transition is smeared by 0.1 eV, which limits how well an onset is placed.", "The remaining notes are on the crystal's structure and ground state.", "The ground state's two gaps alone don't show whether spin–orbit coupling has inverted the bands.", "Without spin–orbit coupling, the gap in r²SCAN+rVV10 of a compound of Pb, Bi or Po can be far wider than the real one, as it is in PbTe and Bi₂Te₃.", "With spin–orbit coupling a gap in r²SCAN+rVV10 is usually too narrow, unless the bands are inverted, so it needn't be nearer the real one than the gap without."], "caution": "Some of these results are doubtful; see the notes after them.", "values": {"refractive_index_at_long_wavelengths": 2.75, "electronic_permittivity": 7.58, "refractive_index_at_589_nm": 3.31, "refractive_index_at_589_nm_by_polarisation": {"along a": 3.11, "along b": 2.88, "along c": 3.9}, "birefringence_at_long_wavelengths": 0.754, "birefringence_at_589_nm": 1.02, "abbe_number": null, "onset_of_direct_absorption_at_1_per_μm_eV": 1.15, "onset_above_band_gap_eV": 0.54, "onset_of_direct_absorption_at_10_per_μm_eV": 1.71, "direct_absorption_at_589_nm_per_μm": 21, "efficiency_of_an_ideal_solar_cell_0.5_μm_thick_by_direct_absorption_percent": 13.7}, "structure": {"cell": {"a": 6.237, "b": 10.455, "c": 17.098}, "sites": [["K", "4a", 0.1148, 0, 0], ["K", "4b", 0, -0.0011, 0.25], ["K", "8c", 0.1035, 0.3352, 0.8954], ["Zn", "4b", 0, 0.3353, 0.25], ["Bi", "8c", 0.1127, 0.326, 0.107]], "relaxed_in": "r²SCAN+rVV10", "starting_structure": "a measured one from the Crystallography Open Database"}, "ground_state": {"method": "r²SCAN+rVV10", "program": "dft", "energy_above_hull_meV_per_atom": 0, "magnetic_order": "none"}, "notes_on_the_results": {"notes": ["Every transition is moved up by 0.04 eV, which without the coupling would make the least direct gap 0.98 eV, as in HSE06. The coupling narrows r²SCAN's least direct gap by 0.36 eV, to 0.58 eV, which the shift makes 0.61 eV. It narrows r²SCAN's band gap by 0.36 eV, and the same change turns the 0.98 eV in HSE06 into 0.61 eV.", "Direct absorption that is under 1 per μm, but can still matter in a thick piece, begins at the least direct gap of 0.61 eV.", "The polarisations' onsets lie close together: their spread, from where one reaches 1 per μm to where all do, is 0.02 eV.", "Up to 8 eV, the mean ε₂, smoothed, has a peak of 9.9 at 2.5 eV.", "Light of 589 nm lies above the direct gap, so the index there is the real part of a complex one, which we haven't tested and which can change fast with the wavelength. The mean index doesn't rise from 656 nm to 486, where it is 3.35 and 2.95, so it has no Abbe number.", "Sunlight (AM1.5G) offers 61.7 mA/cm² above the band gap of 0.61 eV, of which a film 500 nm thick on a mirror, with no reflection at its front, absorbs 44.4. With only the radiative loss of a perfect absorber with that gap, a film's efficiency would be 13.7%.", "Without the coupling, by the same functional and shift, absorption would reach 1 per μm at 1.46 eV, which is 0.48 eV above its band gap of 0.98 eV; at 589 nm the absorption would be 17 per μm and the index 3.68; a film's efficiency would be 19.7%.", "The coupling could be strong enough here to have inverted the bands, which this crystal's symmetry wouldn't show. If it has, this isn't an ordinary insulator's spectrum."]}, "run_times": {"this_property": ["r²SCAN single point, 2 runs (14 atoms): 20 s (24 k-points) and 37 s (72 k-points) on 4 vCPUs (AMD EPYC).", "r²SCAN single point with band energies, 2 runs (14 atoms, 42 k-points): 20 s (bands at 25 k-points) and 24 s (bands at 70 k-points) on 16 vCPUs (AMD EPYC).", "HSE06 single point with band energies (14 atoms, 30 k-points, bands at 5 k-points): 41 s on 32 vCPUs (AMD EPYC).", "r²SCAN+SOC single point with band energies (14 atoms, 32 k-points, with a search for the band edges over many further k-points): 50 s on 16 vCPUs (AMD EPYC).", "r²SCAN+SOC ground state and band symmetries (14 atoms, 32 k-points): 1.9 min on 16 vCPUs (AMD EPYC).", "r²SCAN+SOC single point with independent-particle optics (14 atoms, 96 k-points, 768-point k-mesh for the optics, 186 empty bands): 36 min on 32 vCPUs (AMD EPYC).", "r²SCAN single point with independent-particle optics (14 atoms, 96 k-points, 768-point k-mesh for the optics, 93 empty bands): 6.8 min on 16 vCPUs (AMD EPYC).", "r²SCAN single point with independent-particle optics (14 atoms, 60 k-points, 93 empty bands): 27 min on 4 vCPUs (AMD EPYC).", "Together these used 24 vCPU-hours."]}}